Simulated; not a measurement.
{"formula": "GdTa3O9", "space_group": "C2/m", "property": "surface energy and band edges", "of": {"face": "(1 0 0)", "termination": "2 Ta, with O at 0.09 Å beneath it as cut"}, "method": {"name": "r²SCAN on a slab, with HSE06 for the band edges that are marked so", "program": "dft", "known_error": "Magnets with a gap are untested, and on ten faces of other crystals ionisation energies were on average 0.8 eV too low in r²SCAN and 0.4 eV off in HSE06, and up to 1.7 and 1.1 too low."}, "notes": ["The slab was started in the crystal's magnetic order, and no other was tried at the face.", "The moments are sizes, for each element's outermost atoms, however deep those lie. Each is within a sphere whose radius is about 0.4 of its atom's shortest bond, so a change in that bond at the face changes the value by that alone.", "The cut breaks 16.3 Ta–O (1.97 to 2.04 Å) bonds per nm², for the two new faces together.", "The slab's atoms weren't shaken in DFT, so any distortion that orders the orbitals at the face may have been missed. In our tests with a U on six faces whose ions have a choice of orbitals, shaking lowered two surface energies, by 12 and 23%.", "The slab is bare and stoichiometric. A learned potential (PET-OMat, with Tb for Gd) chose its cut and starting positions, from which r²SCAN relaxed it, with its middle held. A reconstruction may have been missed.", "The values leave out spin–orbit coupling.", "The remaining notes are on the crystal's structure and ground state.", "The gap in r²SCAN is typically 20 to 30% too narrow, by our tests.", "r²SCAN can choose the wrong magnetic order, or give one to a crystal that really has none."], "caution": "Some of these results are doubtful; see the notes after them.", "values": {"surface_energy_J_per_m2": 1.7, "ionisation_energy_eV": 6.54, "electron_affinity_eV": 3.55, "ionisation_energy_hse06_eV": 7.26, "electron_affinity_hse06_eV": 3.24, "gap_at_face_eV": 3.0, "tensile_surface_stress_averaged_over_directions_N_per_m": 0.3, "outer_atoms_move_out_from_slab_middle_A": {"Ta": -0.2}, "moment_within_spheres_of_topmost_atoms_μB": {"Gd": 6.87}, "their_moment_within_spheres_in_the_crystal_μB": {"Gd": 6.89}}, "structure": {"cell": {"a": 12.458, "b": 7.551, "c": 6.496, "beta": 94.52}, "sites": [["Gd", "4i", 0.2324, 0, 0.5532], ["Ta", "4e", 0.25, 0.25, 0], ["Ta", "8j", 0.034, 0.2478, 0.2634], ["O", "4i", 0.0417, 0, 0.211], ["O", "4i", 0.2274, 0, 0.9182], ["O", "4i", 0.4265, 0, 0.689], ["O", "8j", 0.0901, 0.214, 0.5697], ["O", "8j", 0.0917, 0.2895, 0.953], ["O", "8j", 0.2086, 0.2129, 0.2823]], "relaxed_in": "r²SCAN", "starting_structure": "a calculated one from the Alexandria database", "slab": {"atoms": 78, "thickness_A": 18.6, "surface_cell": {"a": 6.5, "b": 7.55, "gamma": 90.0}}}, "ground_state": {"method": "r²SCAN", "program": "dft", "energy_above_hull_meV_per_atom": 14, "magnetic_order": "antiferromagnetic"}, "notes_on_the_results": {"notes": ["The surface stress isn't converged with thickness: a thinner slab gives 0.9 N/m.", "Another cut of this face, which the learned potential puts about as low or lower, wasn't calculated to the end or failed a check.", "The remaining notes are on the crystal's structure and ground state.", "The crystal lies 14 meV per atom above another structure of this formula, one from the Materials Project in space group P2_1/m."]}, "run_times": {"this_property": ["The learned potential PET-OMat, first guess at the structure, which DFT may not use (26 atoms): 13 s on 4 vCPUs (AMD EPYC).", "The learned potential PET-OMat, screening and relaxations of candidate slabs, 4 runs: from 2.2 min (at most 96 atoms, 1 face) to 6.2 min (at most 200 atoms, 7 faces) on 16 vCPUs, summing to 15 min.", "r²SCAN relaxation in a fixed cell, 6 runs (spin-polarised, cell with vacuum): from 55 s (52 atoms, 9 k-points, 7 steps) to 5.5 min (130 atoms, 6 k-points, 8 steps) on 16 vCPUs (AMD EPYC), summing to 13 min.", "r²SCAN single point, 15 runs (spin-polarised): from 13 s (26 atoms, 36 k-points) to 8.0 min (78 atoms, 72 k-points, cell with vacuum) on 16 vCPUs (AMD EPYC), summing to 23 min.", "r²SCAN single point with band energies, 4 runs (spin-polarised): from 14 s (26 atoms, 36 k-points, bands at 1 k-point) to 5.4 min (130 atoms, 6 k-points, bands at 17 k-points, cell with vacuum) on 16 vCPUs (AMD EPYC), summing to 10 min.", "HSE06 single point with band energies (26 atoms, 36 k-points, bands at 2 k-points, spin-polarised): 62 s on 16 vCPUs (AMD EPYC).", "HSE06 single point, 3 runs (4 k-points, spin-polarised, cell with vacuum): from 95 s (52 atoms) to 2.6 min (78 atoms) on 16 vCPUs (AMD EPYC), summing to 6.3 min.", "Together these used 18 vCPU-hours.", "These runs were for 4 cuts of its faces together."]}}